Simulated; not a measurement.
{"formula": "RbYO2", "space_group": "R-3m", "property": "electric field gradients and quadrupole couplings", "method": {"name": "r²SCAN", "program": "dft", "known_error": "In our tests on 74 crystals, 83 quadrupole couplings of various elements lay typically 10% from the measured ones, and within 25% four times in five, though small ones can be far off."}, "notes": ["The gradients are for atoms at rest. Vzz is the tensor's principal value of largest size. A coupling is the size of eQVzz/h, for the isotope's tabulated quadrupole moment Q (Stone, IAEA, INDC(NDS)-0833, 2021).", "The remaining notes are on the crystal's structure and ground state.", "The gap in r²SCAN is typically 20 to 30% too narrow, by our tests."], "values": {"sites": {"Rb": {"Vzz_1e21_V_per_m2": -12.7, "asymmetry": 0.0, "Vzz_axis": "along c", "isotope": "87Rb", "quadrupole_coupling_size_MHz": 41.1, "highest_NQR_line_MHz": 20.5}, "Y": {"Vzz_1e21_V_per_m2": 8.98, "asymmetry": 0.0}, "O": {"Vzz_1e21_V_per_m2": 0.19, "asymmetry": 0.0, "isotope": "17O", "quadrupole_coupling_size_MHz": 0.118, "highest_NQR_line_MHz": 0.035}}}, "structure": {"cell": {"a": 3.482, "c": 19.517}, "sites": [["Rb", "3a", 0, 0, 0], ["Y", "3b", 0, 0, 0.5], ["O", "6c", 0, 0, 0.2253]], "relaxed_in": "r²SCAN", "starting_structure": "a calculated one from the Materials Project"}, "ground_state": {"method": "r²SCAN", "program": "dft", "energy_above_hull_meV_per_atom": 0, "magnetic_order": "none"}, "run_times": {"this_property": ["r²SCAN single point with electric field gradients (4 atoms, 578 k-points): 4 s on 4 vCPUs (AMD EPYC)."]}}